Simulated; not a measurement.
{"formula": "ScMg5", "space_group": "Cmmm", "property": "electric field gradients and quadrupole couplings", "method": {"name": "r²SCAN", "program": "dft", "known_error": "In our tests on 74 crystals, 83 quadrupole couplings of various elements lay typically 10% from the measured ones, and within 25% four times in five, though small ones can be far off."}, "notes": ["The gradients are for atoms at rest. Vzz is the tensor's principal value of largest size. A coupling is the size of eQVzz/h, for the isotope's tabulated quadrupole moment Q (Stone, IAEA, INDC(NDS)-0833, 2021). A site's number counts its element's sites in the structure's order."], "caution": "Some of these results are doubtful; see the notes after them.", "structure": {"cell": {"a": 3.932, "b": 14.374, "c": 4.832}, "sites": [["Sc", "2a", 0, 0, 0], ["Mg", "2c", 0.5, 0, 0.5], ["Mg", "4i", 0, 0.3312, 0], ["Mg", "4j", 0, 0.1635, 0.5]], "relaxed_in": "r²SCAN", "starting_structure": "a calculated one from the Materials Project"}, "values": {"sites": {"Sc": {"Vzz_1e21_V_per_m2": -1.76, "asymmetry": 0.12, "Vzz_axis": "along a", "isotope": "45Sc", "quadrupole_coupling_size_MHz": 9.37, "highest_NQR_line_MHz": 2.0}, "Mg1": {"Vzz_1e21_V_per_m2": -0.62, "asymmetry": 0.91, "isotope": "25Mg", "quadrupole_coupling_size_MHz": 2.99, "highest_NQR_line_MHz": 0.802}, "Mg2": {"Vzz_1e21_V_per_m2": -0.22, "asymmetry": 0.24, "isotope": "25Mg", "quadrupole_coupling_size_MHz": 1.05, "highest_NQR_line_MHz": 0.312}, "Mg3": {"Vzz_1e21_V_per_m2": 0.93, "asymmetry": 0.1, "isotope": "25Mg", "quadrupole_coupling_size_MHz": 4.48, "highest_NQR_line_MHz": 1.34}}}, "ground_state": {"method": "r²SCAN", "program": "dft", "energy_above_hull_meV_per_atom": 8, "magnetic_order": "none"}, "notes_on_the_results": {"notes": ["At Mg1, Mg2 and Mg3, a coarser mesh of k-points may change the gradient by up to a quarter, or by 0.04 × 10²¹ V/m² where it is small.", "Where the asymmetry is near 1, Vzz's sign and axis say little.", "The remaining notes are on the crystal's structure and ground state.", "The crystal's relaxation began in space group Amm2 with 6 atoms in the primitive cell, and ended within 0.03 Å of the higher symmetry of space group Cmmm."]}, "run_times": {"this_property": ["r²SCAN single point with electric field gradients, 2 runs (6 atoms): 5 s (1,512 k-points) and 12 s (2,940 k-points) on 16 vCPUs."]}}